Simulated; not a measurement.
{"formula": "Y3IrAu2", "space_group": "P4/mmm", "property": "Mössbauer parameters", "of": {"nucleus": "197Au"}, "method": {"name": "r²SCAN", "program": "dft", "known_error": "Those of linear gold(I) were 11 to 38% too small, and those of square-planar gold(III) up to 1.9 mm/s off, most of all where the measured one is near zero."}, "notes": ["Spin–orbit coupling is left out, which can move the gradients at and beside Ir and Au. In our tests it moved some heavy elements' by next to nothing, and Bi's in Bi₂Se₃ by over half.", "The line was fitted to shifts from −1.47 to +2.45 mm/s, so one outside that range may be further off."], "values": {"sites": {"Au": {"isomer_shift_mm_per_s": null, "quadrupole_splitting_mm_per_s": 0.04, "Vzz_1e21_V_per_m2": 0.39, "asymmetry": 0, "Vzz_axis": "along c"}}}, "structure": {"cell": {"a": 3.508, "c": 10.719}, "sites": [["Y", "1a", 0, 0, 0], ["Y", "2g", 0, 0, 0.3454], ["Ir", "1d", 0.5, 0.5, 0.5], ["Au", "2h", 0.5, 0.5, 0.1707]], "relaxed_in": "r²SCAN", "starting_structure": "a calculated one from the Alexandria database"}, "ground_state": {"method": "r²SCAN", "program": "dft", "energy_above_hull_meV_per_atom": 27, "magnetic_order": "none"}, "notes_on_the_results": {"notes": ["The parameters are for atoms at rest. Velocities are for the γ ray of 77.3 keV. The splitting has the sign of eQVzz, for the ground level's tabulated quadrupole moment Q of +547 mb (Stone, IAEA, INDC(NDS)-0833, 2021).", "At Au the isomer shift comes out as +6.07 mm/s.", "By Löwdin's projections in the DFT code, Au's d orbitals hold 9.60 electrons, and dxy + dx²−y² − (dxz + dyz)/2 − dz² is 0.00, with z along the axis of Vzz. These counts move charge from anions to cations, so they compare only between sites with like neighbours, and to about 0.03 electron. A positive imbalance makes Vzz more positive, but uneven p orbitals, which aren't counted, often outweigh it.", "The isomer shift is against a source in Pt, from the density at the nucleus by a straight line that is fitted to the measured shifts of 12 sites. It misses those by nearly a fifth of their range, so the shift isn't given as a value."]}, "run_times": {"this_property": ["r²SCAN single point with electric field gradients (6 atoms, 2,890 k-points): 32 s on 4 vCPUs (Intel Xeon).", "r²SCAN single point with electric field gradients on a coarser k-mesh as a check (6 atoms, 1,352 k-points): 12 s on 4 vCPUs (AMD EPYC).", "r²SCAN single point (6 atoms, 726 k-points): 16 s on 4 vCPUs (AMD EPYC).", "Together these used 4.0 vCPU-minutes."]}}